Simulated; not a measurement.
{"formula": "AmI3", "space_group": "Cmcm", "property": "magnetic ground state among collinear orders", "method": {"name": "r²SCAN+rVV10", "program": "dft", "known_error": "On compounds of Ce, Yb and the actinides in our tests, it told rightly whether a magnet has a net moment or is an antiferromagnet in 29 of 41, and gave moments to 30 of 43 that have no magnetic order."}, "notes": ["The moments are spins alone, and a site's is that within a sphere whose radius is about 0.4 of its atom's shortest bond.", "A label such as I1 counts that element's sites, in the structure's order.", "The values with spin–orbit coupling rest on a further run, with no atom moved and the spins started along c. All the others leave it out.", "The polarisation is averaged over about 0.1 eV.", "Nearly all the compounds of Am from which the hull is built are copies of like elements' compounds, so a missing competing phase is likelier than usual.", "A partly filled 5f shell has several states in r²SCAN, and a calculation can end in one that is up to 0.1 eV per atom above the lowest, with another gap and another ranking of the magnetic orders. In our tests against measurement, r²SCAN bound trivalent americium too weakly, by about 0.8 eV for each Am atom, and tetravalent by 0.4. So it can make americium divalent where it really isn't.", "The moments on americium are the spins alone, without the orbital moment. In trivalent americium, the usual kind, the orbital moment cancels the spin, so americium may really have no moment.", "r²SCAN+rVV10 can give a metal moments that are too large, or that the real one lacks, and can choose the wrong order."], "caution": "Some of these results are doubtful; see the notes after them.", "values": {"magnetic_order": "ferromagnetic", "kind_of_order_is_decided_in_this_method": false, "net_moment_μB_per_formula_unit": 6.0, "magnetisation_T": 0.47, "site_moments_μB": {"Am": 6.15, "I1": -0.13, "I2": -0.11}, "spin_polarisation_at_fermi_level_percent": 96, "with_spin_orbit": {"sizes_of_spin_moments_μB": {"Am": 5.98}, "net_spin_moment_μB_per_formula_unit": 5.93}, "without_it_on_the_same_k_points": {"sizes_of_spin_moments_μB": {"Am": 6.14}, "net_spin_moment_μB_per_formula_unit": 6.0}, "list_of_orders": [{"order": "parallel spins", "energy_meV_per_magnetic_atom": 0}, {"order": "spins opposed in none of the Am–Am pairs at 4.25 Å, none at 5.43 Å and all at 7.37 Å", "energy_meV_per_magnetic_atom": 4.3}, {"order": "spins opposed in none of the Am–Am pairs at 4.25 Å, half at 5.43 Å and none at 7.37 Å", "energy_meV_per_magnetic_atom": 13.8}, {"order": "spins opposed in none of the Am–Am pairs at 4.25 Å, half at 5.43 Å and all at 7.37 Å", "energy_meV_per_magnetic_atom": 13.9}, {"order": "spins opposed in all of the Am–Am pairs at 4.25 Å, half at 5.43 Å and half at 7.37 Å", "energy_meV_per_magnetic_atom": 24}]}, "structure": {"cell": {"a": 4.252, "b": 14.118, "c": 9.977}, "sites": [["Am", "4c", 0, 0.2427, 0.25], ["I", "4c", 0, 0.5811, 0.25], ["I", "8f", 0, 0.1438, 0.5667]], "relaxed_in": "r²SCAN+rVV10", "starting_structure": "a guess, made by putting other elements into another crystal's structure, with its cell estimated from like compounds, by learned potentials and a fit to DFT's volumes"}, "ground_state": {"method": "r²SCAN+rVV10", "program": "dft", "energy_above_hull_meV_per_atom": 0}, "notes_on_the_results": {"notes": ["By their coarse meshes of k-points, the list's energies can be several meV off.", "The magnetic order is undecided, since the lowest states are too close to rank with confidence. One of them has opposed spins and no net moment, and the values are for another.", "This is the lowest state found from seven collinear starts. The list's distances and energies, per Am, are from rougher runs with fewer k-points, on the structure relaxed from parallel spins. With the two compared states relaxed and with the full k-points, the best other state lies 3.4 meV per Am higher. The list leaves out further states, from +21 up.", "The minority spin has a gap of 2.99 eV, with the Fermi level within 0.05 eV of its lower edge. r²SCAN puts the filled 5f levels of americium too high and the empty ones too low, which can close a gap, and then makes its magnetic order and spin polarisation unreliable. Such salts are usually insulators, so the real crystal may well have a gap.", "Spin–orbit coupling takes the ground state's density of states at the Fermi level from 0.64 to 1.25 per eV per atom. So large a change may come from a sharp peak, and is then unreliable."]}}